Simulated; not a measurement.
{"formula": "Pd8AlSn2", "space_group": "Immm", "property": "plasma frequency and Fermi velocity", "method": {"name": "r²SCAN", "program": "The DFT code and BoltzTraP2 26.3.1", "known_error": "In our tests on 28 metals, its plasma frequencies missed the measured ones by 13% in the median and were mostly too high, most of all in the magnets Fe and FeSn, at 1.7 and 2.6 times the measured."}, "notes": ["BoltzTraP2 interpolated the bands from 1319 irreducible k-points. The sums over the Fermi surface are at 300 K, without spin–orbit coupling. The plasma frequency is Drude's, unscreened. All electrons are taken to have one mean free path λ, which isn't calculated. Correlations that make electrons heavier are left out."], "structure": {"cell": {"a": 4.1, "b": 7.33, "c": 11.882}, "sites": [["Pd", "4g", 0, 0.2901, 0], ["Pd", "4i", 0, 0, 0.1437], ["Pd", "8l", 0, 0.2379, 0.341], ["Al", "2b", 0, 0.5, 0.5], ["Sn", "4j", 0.5, 0, 0.3182]], "relaxed_in": "r²SCAN", "starting_structure": "a calculated one from the Alexandria database"}, "values": {"plasma_frequency_eV": 5.02, "rms_fermi_velocity_1e5_m_per_s": 7.26, "resistivity_times_mean_free_path_1e-16_ohm_m2": 14.7, "lowest_plasma_frequency_eV": 4.63, "highest_plasma_frequency_eV": 5.55, "resistivity_times_mean_free_path_along_best_axis_1e-16_ohm_m2": 12.0, "resistivity_times_mean_free_path_along_worst_axis_1e-16_ohm_m2": 17.4}, "ground_state": {"method": "r²SCAN", "program": "dft", "energy_above_hull_meV_per_atom": 58, "magnetic_order": "none"}, "notes_on_the_results": {"notes": ["The plasma frequency is 5.55 eV along b, 4.84 along c and 4.63 along a, with a root mean square of 5.02. On their own k-mesh, these sums have 0.30 states per eV and atom at the Fermi level.", "The resistivity times λ is 12.0 × 10⁻¹⁶ Ω m² along b, 15.7 along c and 17.4 along a, with a harmonic mean of 14.7."]}, "run_times": {"this_property": ["r²SCAN single point with band energies, 8 runs (11 atoms, 288 k-points): from 11 s (bands at 77 k-points) to 85 s (bands at 660 k-points) on 16 vCPUs, summing to 3.6 min.", "BoltzTraP2, band interpolation and Boltzmann transport, 4 runs (11 atoms, 5 bands): from 7 s (77 irreducible k-points) to 14 s (1,319 irreducible k-points) on 4 vCPUs, summing to 44 s.", "Together these used 60 vCPU-minutes."]}}